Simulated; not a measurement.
{"formula": "FeRuIr2", "space_group": "Pmmm", "property": "altermagnetism and spin splitting", "method": {"name": "r²SCAN", "program": "dft", "known_error": "Its classing of a given order agreed with a second analysis for all 137 antiferromagnets in our tests, so it is as sure as the calculated order and structure."}, "notes": ["The values leave out spin–orbit coupling.", "The remaining notes are on the crystal's structure and ground state.", "r²SCAN puts the magnetic metals Cr, Fe and Co too low in energy beside many of their compounds, so one that has been made can seem unstable, most of all where that element is among its competing phases.", "r²SCAN can give a metal moments that are too large, or that the real one lacks, and can choose the wrong order."], "structure": {"cell": {"a": 2.709, "b": 3.739, "c": 5.358}, "sites": [["Fe", "1a", 0, 0, 0], ["Ru", "1c", 0, 0, 0.5], ["Ir", "2t", 0.5, 0.5, 0.2473]], "relaxed_in": "r²SCAN", "starting_structure": "a calculated one from the Alexandria database"}, "values": {"is_altermagnet": false, "largest_spin_moment_within_a_sphere_μB": 3.08}, "ground_state": {"method": "r²SCAN", "program": "dft", "energy_above_hull_meV_per_atom": 59, "magnetic_order": "antiferromagnetic"}, "notes_on_the_results": {"notes": ["In the calculated order, spins are parallel out to 4.62 Å, and opposed in all of the Fe–Fe pairs at 5.36 Å and in none at 5.42 Å. The real crystal's pattern can be another.", "It isn't an altermagnet, since a translation takes one spin's atoms to the other's, which makes the two spins' bands the same at every k-point. None of the orders that were searched is one."]}}